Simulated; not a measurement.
{"formula": "Cu2MgSiS4", "space_group": "Pmn2_1", "property": "Raman spectrum", "method": {"name": "harmonic modes at Γ, from force constants, Born charges and Raman tensors by perturbation theory in r²SCAN, with Placzek's formula for a powder's areas at 532 nm and 300 K, off resonance", "program": "The DFT code, with our own scripts for the modes, their symmetries and their areas", "known_error": "In our tests on 40 insulators, half of 110 measured Raman lines were met within 1.4%, and nine in ten within 7%; the line of largest area was the one that is measured strongest in 8 of 10 crystals (whose spectra we took from memory), and no efficiency was set against a measured one."}, "notes": ["Strongest means of largest area. Widths aren't calculated, and a narrow line may stand taller.", "Only a few kinds of bond are examined in naming a mode's motion, so it may also stretch others.", "The remaining notes are on the crystal's structure and ground state.", "r²SCAN puts Cu's and Ag's filled d levels too high, so such a compound's gap is typically 0.6 to 1.1 eV too narrow, and can close."], "caution": "Some of these results are doubtful; see the notes after them.", "values": {"lines_allowed_by_symmetry": 45, "strongest_line_cm-1": 387, "strongest_line_percent_of_area": 34, "strongest_line_efficiency_1e-9_per_cm_per_sr": 1100, "total_efficiency_1e-9_per_cm_per_sr": 3200, "lines": [{"frequency_cm-1": 62, "symmetry": "A2", "area_percent_of_strongest": "<1", "kinetic_energy_and_motion": "Cu 78%, S 22%"}, {"frequency_cm-1": 78, "symmetry": "A1", "area_percent_of_strongest": 2, "kinetic_energy_and_motion": "Cu 71%, S 21%"}, {"frequency_cm-1": 82, "symmetry": "A2", "area_percent_of_strongest": "<1", "kinetic_energy_and_motion": "Cu 42%, S 36%, Mg 16%"}, {"frequency_cm-1": 84, "symmetry": "B1", "area_percent_of_strongest": "<1", "kinetic_energy_and_motion": "Cu 87%"}, {"frequency_cm-1": 87, "symmetry": "A2", "area_percent_of_strongest": "<1", "kinetic_energy_and_motion": "Cu 71%, S 19%"}, {"frequency_cm-1": 91, "symmetry": "B1", "area_percent_of_strongest": 1, "kinetic_energy_and_motion": "Cu 45%, S 30%, Mg 20%"}, {"frequency_cm-1": 99, "symmetry": "B2", "area_percent_of_strongest": "<1", "kinetic_energy_and_motion": "Cu 69%, S 20%"}, {"frequency_cm-1": 103, "symmetry": "A1", "area_percent_of_strongest": 1, "kinetic_energy_and_motion": "Cu 67%, S 20%"}, {"frequency_cm-1": 106, "symmetry": "B2", "area_percent_of_strongest": "<1", "kinetic_energy_and_motion": "Cu 72%, S 18%"}, {"frequency_cm-1": 107, "symmetry": "A2", "area_percent_of_strongest": "<1", "kinetic_energy_and_motion": "Cu 66%, S 19%"}, {"frequency_cm-1": 118, "symmetry": "B1", "area_percent_of_strongest": "<1", "kinetic_energy_and_motion": "Cu 82%"}, {"frequency_cm-1": 133, "symmetry": "A1", "area_percent_of_strongest": 3, "kinetic_energy_and_motion": "Cu 38%, S 29%, Mg 25%"}, {"frequency_cm-1": 140, "symmetry": "B2", "area_percent_of_strongest": 3, "kinetic_energy_and_motion": "S 36%, Mg 32%, Cu 27%"}, {"frequency_cm-1": 149, "symmetry": "A1", "area_percent_of_strongest": 5, "kinetic_energy_and_motion": "Mg 33%, S 31%, Cu 28%"}, {"frequency_cm-1": 152, "symmetry": "B2", "area_percent_of_strongest": 1, "kinetic_energy_and_motion": "Cu 48%, S 26%, Mg 19%"}, {"frequency_cm-1": 189, "symmetry": "A1", "area_percent_of_strongest": 3, "kinetic_energy_and_motion": "S 50%, Cu 27%, Si 22%; stretches Cu–S"}, {"frequency_cm-1": 198, "symmetry": "B2", "area_percent_of_strongest": "<1", "kinetic_energy_and_motion": "S 41%, Mg 23%, Cu 19%"}, {"frequency_cm-1": 216, "symmetry": "B1", "area_percent_of_strongest": 1, "kinetic_energy_and_motion": "S 57%, Cu 22%; stretches Cu–S"}, {"frequency_cm-1": 222, "symmetry": "A2", "area_percent_of_strongest": "<1", "kinetic_energy_and_motion": "S 69%, Si 19%"}, {"frequency_cm-1": 224, "symmetry": "A1", "area_percent_of_strongest": 2, "kinetic_energy_and_motion": "S 42%, Mg 25%, Cu 17%; stretches Cu–S"}, {"frequency_cm-1": 231, "symmetry": "B2", "area_percent_of_strongest": "<1", "kinetic_energy_and_motion": "S 52%, Si 20%, Cu 17%; stretches Cu–S"}, {"frequency_cm-1": 240, "symmetry": "A2", "area_percent_of_strongest": 16, "kinetic_energy_and_motion": "S 78%, Cu 20%; stretches Cu–S"}, {"frequency_cm-1": 265, "symmetry": "B2", "area_percent_of_strongest": "<1", "kinetic_energy_and_motion": "S 87%"}, {"frequency_cm-1": 269, "symmetry": "A1", "area_percent_of_strongest": 21, "kinetic_energy_and_motion": "S 91%"}, {"frequency_cm-1": 273, "symmetry": "B1", "area_percent_of_strongest": 4, "kinetic_energy_and_motion": "S 88%; stretches Cu–S"}, {"frequency_cm-1": 278, "symmetry": "B1", "area_percent_of_strongest": 6, "kinetic_energy_and_motion": "S 90%; stretches Cu–S"}, {"frequency_cm-1": 285, "symmetry": "A2", "area_percent_of_strongest": 20, "kinetic_energy_and_motion": "S 86%; stretches Cu–S"}, {"frequency_cm-1": 295, "symmetry": "A1", "area_percent_of_strongest": 51, "kinetic_energy_and_motion": "S 85%; stretches Cu–S"}, {"frequency_cm-1": 305, "symmetry": "B1", "area_percent_of_strongest": 28, "kinetic_energy_and_motion": "S 84%; stretches Cu–S"}, {"frequency_cm-1": 306, "symmetry": "A2", "area_percent_of_strongest": 9, "kinetic_energy_and_motion": "S 87%; stretches Cu–S"}, {"frequency_cm-1": 310, "symmetry": "B2", "area_percent_of_strongest": 1, "kinetic_energy_and_motion": "S 93%; stretches Cu–S"}, {"frequency_cm-1": 323, "symmetry": "B1", "area_percent_of_strongest": "<1", "kinetic_energy_and_motion": "Mg 53%, S 47%"}, {"frequency_cm-1": 324, "symmetry": "A2", "area_percent_of_strongest": 2, "kinetic_energy_and_motion": "Mg 54%, S 45%"}, {"frequency_cm-1": 339, "symmetry": "B2", "area_percent_of_strongest": "<1", "kinetic_energy_and_motion": "S 60%, Mg 38%"}, {"frequency_cm-1": 349, "symmetry": "A1", "area_percent_of_strongest": 3, "kinetic_energy_and_motion": "S 62%, Mg 36%"}, {"frequency_cm-1": 353, "symmetry": "A1", "area_percent_of_strongest": 1, "kinetic_energy_and_motion": "S 50%, Mg 48%"}, {"frequency_cm-1": 354, "symmetry": "B2", "area_percent_of_strongest": 1, "kinetic_energy_and_motion": "S 61%, Mg 37%"}, {"frequency_cm-1": 387, "symmetry": "A1", "area_percent_of_strongest": 100, "kinetic_energy_and_motion": "S 100%"}, {"frequency_cm-1": 392, "symmetry": "B2", "area_percent_of_strongest": "<1", "kinetic_energy_and_motion": "S 88%"}, {"frequency_cm-1": 493, "symmetry": "B1", "area_percent_of_strongest": "<1", "kinetic_energy_and_motion": "Si 60%, S 40%; stretches Si–S"}, {"frequency_cm-1": 496, "symmetry": "A1", "area_percent_of_strongest": "<1", "kinetic_energy_and_motion": "Si 59%, S 41%; stretches Si–S"}, {"frequency_cm-1": 500, "symmetry": "A1", "area_percent_of_strongest": 2, "kinetic_energy_and_motion": "Si 62%, S 38%; stretches Si–S"}, {"frequency_cm-1": 506, "symmetry": "A2", "area_percent_of_strongest": "<1", "kinetic_energy_and_motion": "Si 61%, S 38%; stretches Si–S"}, {"frequency_cm-1": 513, "symmetry": "B2", "area_percent_of_strongest": "<1", "kinetic_energy_and_motion": "Si 62%, S 37%; stretches Si–S"}, {"frequency_cm-1": 516, "symmetry": "B2", "area_percent_of_strongest": "<1", "kinetic_energy_and_motion": "Si 62%, S 38%; stretches Si–S"}], "optical_modes_by_where_symmetry_allows_them": {"Raman": "10A2", "Raman and infrared": "13A1 + 9B1 + 13B2"}, "mean_electronic_permittivity": 6.02}, "structure": {"cell": {"a": 7.543, "b": 6.406, "c": 6.17}, "sites": [["Cu", "4b", 0.2479, 0.1766, 0], ["Mg", "2a", 0, 0.3439, 0.4897], ["Si", "2a", 0, 0.678, 0.9919], ["S", "2a", 0, 0.3587, 0.889], ["S", "2a", 0, 0.6953, 0.3389], ["S", "4b", 0.2284, 0.8379, 0.8691]], "relaxed_in": "r²SCAN", "starting_structure": "a measured one from the Crystallography Open Database"}, "ground_state": {"method": "r²SCAN", "program": "dft", "energy_above_hull_meV_per_atom": 2, "magnetic_order": "none"}, "notes_on_the_results": {"notes": ["In the vibration at 387 cm⁻¹, with the largest move of an atom taken as 0.1 Å, the first-order changes of length include +0.09 to +0.10 Å for Si–S (2.14 Å long), −0.05 to −0.03 Å for Cu–S (2.29 to 2.32 Å long, and changing most at 2.30) and −0.05 to −0.02 Å for Mg–S (2.44 to 2.47 Å long, and changing most at 2.44).", "For the three strongest lines, the sites with at least 15% of the kinetic energy are: S3 (46%), S2 (28%) and S1 (26%) in the A1 line at 387 cm⁻¹; S3 (52%) and S1 (27%) in the A1 line at 295 cm⁻¹; S2 (45%) and S3 (29%) in the B1 line at 305 cm⁻¹. An element's sites are numbered in the structure's order.", "With a least direct gap of only 2.22 eV in r²SCAN, the Raman strengths are rough, and in our test a gap of 1.2 eV gave ZnO the wrong strongest line. They grow fast as a gap narrows, so any error in the gap shows in them, and a laser of 2.33 eV that is near the real gap, or above it, gives other strengths, by resonance.", "Polar modes are given at their transverse frequencies, with only the Raman area that is scattered within about 15 cm⁻¹ of those. Their longitudinal and oblique waves scatter at other frequencies, up to 547 cm⁻¹, and are left out of the lines, the total and the shares.", "A separate calculation of its harmonic spectrum, by frozen waves, found no imaginary mode at its own wavevectors."]}, "run_times": {"this_property": ["r²SCAN DFPT Γ-point phonons, permittivity and Born charges with their ground state (16 atoms, 54 k-points, further k-points of its own for the field's response): 63 s on 16 vCPUs (AMD EPYC).", "r²SCAN DFPT Raman tensors and χ⁽²⁾ with their ground state (16 atoms, 48 k-points, 150-point k-mesh for the density and further k-points of its own for the field's response): 12 s on one H100 GPU.", "Together these used 17 vCPU-minutes and 12 s of an H100."]}}